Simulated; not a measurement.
{"formula": "Cu3Cr3Te8", "space_group": "R-3m", "property": "magnetic ground state among collinear orders", "method": {"name": "r²SCAN", "program": "dft", "known_error": "On metals of V to Ni other than oxides and halides in our tests, it told rightly whether a magnet has a net moment or is an antiferromagnet in 82 of 96, made strong magnets' net moments 14% too large on average, and gave moments to 13 of 22 that have no magnetic order. Its competing phases and elements may have used any of our builds. Put on one zero, their energies agreed within 0.13 meV per atom in nine of ten, but about one magnetic run in fifty ended in another state."}, "notes": ["The moments are spins alone, and a site's is that within a sphere whose radius is about 0.4 of its atom's shortest bond.", "A label such as Cu2 counts that element's sites, in the structure's order.", "The values with spin–orbit coupling rest on a further run, with no atom moved and the spins started along c. All the others leave it out.", "Plain r²SCAN's moments in the antiferromagnetic metals that we tested were about right where the measured ones are large, but 1 to 2 μB too high where those are about 2 μB or less. Plain r²SCAN also gives moments, small or large, to many metals that have no magnetic order."], "caution": "Some of these results are doubtful; see the notes after them.", "structure": {"cell": {"a": 7.861, "c": 19.531}, "sites": [["Cu", "3a", 0, 0, 0], ["Cu", "6c", 0, 0, 0.3743], ["Cr", "9d", 0.5, 0, 0.5], ["Te", "6c", 0, 0, 0.2433], ["Te", "18h", 0.1577, 0.8423, 0.086]], "relaxed_in": "r²SCAN", "starting_structure": "a calculated one from the Alexandria database"}, "values": {"magnetic_order": "antiferromagnetic", "kind_of_order_is_decided_in_this_method": true, "net_moment_μB_per_formula_unit": 0.0, "site_moments_μB": {"Cu2": [0.04, -0.04], "Cr": [3.06, -3.06], "Te1": [0.1, -0.1], "Te2": [0.11, -0.11]}, "with_spin_orbit": {"sizes_of_spin_moments_μB": {"Cr": 3.06}}, "without_it_on_the_same_k_points": {"sizes_of_spin_moments_μB": {"Cr": 3.06}}, "list_of_orders": [{"order": "the ground state's order (spins opposed in none of the Cr–Cr pairs at 3.93 Å, none at 6.81 Å and all at 6.89 Å)", "energy_meV_per_magnetic_atom": -21}, {"order": "parallel spins", "energy_meV_per_magnetic_atom": 0}, {"order": "spins opposed in 2/3 of the Cr–Cr pairs at 3.93 Å, 1/3 at 6.81 Å and 1/3 at 6.89 Å", "energy_meV_per_magnetic_atom": 29}, {"order": "spins opposed in 2/3 of the Cr–Cr pairs at 3.93 Å, 2/3 at 6.81 Å and 1/3 at 6.89 Å", "energy_meV_per_magnetic_atom": 33}]}, "ground_state": {"method": "r²SCAN", "program": "dft", "energy_above_hull_meV_per_atom": 34}, "notes_on_the_results": {"notes": ["By their coarse meshes of k-points, the list's energies can be several meV off.", "Spins are parallel out to 6.81 Å, and opposed in all of the Cr–Cr pairs at 6.89 Å and in none at 7.86 Å. The spins form alternating (001) layers, 6.5 Å apart.", "This is the lowest state found from six collinear starts. The list's distances and energies, per Cr, are from rougher runs with fewer k-points, on the structure relaxed from parallel spins. With the full k-points, and relaxed only where that promised a gain, this state lies 14.3 meV per Cr below parallel spins. Relaxing this order promised next to no gain, so its structure is the one to which the parallel start relaxed. The list leaves out further states, from +33 up."]}}